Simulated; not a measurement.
{"material": "amorphous SiO₂/largely crystalline HfO₂ with an oxide layer of 75% Ce and 25% Lu", "family": "dipole layers between amorphous silica and largely crystalline hafnia", "design": {"dopant": "Lu", "codopant": "Ce", "share": 75}, "added_cations_1e14_per_cm2": {"Ce": 5.44, "Lu": 1.81}, "method": "Learned potentials made this structure. NEP89 quenched the two films, and PET-MAD relaxed them, and then, with every mass set to 25 u, melted the middle of the stack at 5000 K, held it at 3200 K for 4.5 ps, cooled it to 1400 K in 9 ps and then to 100 K, and relaxed it. r²SCAN at 500 eV (PAW, Γ point, dipole correction) then relaxed it for up to 12 steps, towards 0.12 eV/Å. Atoms tagged 0 stayed where the potentials put them, and those tagged 2 moved as one body. The undoped stacks' and crystalline oxides' values were calculated beforehand in the DFT code, with the same PAW files. A threshold shift is the vacuum step of a blank, which is the same stack with a layer of HfO₂, less this stack's.", "check_against_measurements": "This method missed its check: for six elements, differences between mean shifts were 0.32 V off, where 0.25 was allowed and predicting no change gives 0.44. That supports a large change's direction, and not its size. The other quantities are unchecked. No measured shift was compared for Ce. No measured shift was compared for Lu.", "limits": "There is no silicon channel, gate metal or fixed charge, and the layer was put at the interface by hand. The potentials have no explicit long-range electrostatics. PET-MAD's energies favour large dipoles more than r²SCAN's do, so it probably exaggerates differences between layers. The slab's free faces can set its gap. The melt's height is fixed by an assumed volume for each oxide, which the added thickness mostly repeats.", "note": "This is one small glass. Its step scatters from glass to glass by 0.6 to 1.2 V, depending on the layer, so only the mean of many is a prediction. A state's shares are as the DFT code divides it among the atoms, and another division would give other shares.", "zero_of_the_shifts": "The blank only adds HfO₂ to HfO₂, which should shift nothing, yet its vacuum step lies 0.26 ± 0.05 V from that of the stack with no layer, for an unknown cause. So the zero of these shifts is unsure by about that much, and those from the blank were mostly more negative than the measured ones.", "threshold_shift_of_all_cells_V": {"mean": -0.427, "standard_error": 0.062, "cells": 127, "mean_from_the_stack_with_no_layer": -0.159}, "r2SCAN": {"vacuum_step_hafnia_less_silica_eV": -1.451, "slab_gap_eV": 1.156, "highest_filled_state_shares": {"O": 0.94, "Si": 0.0, "Hf": 0.05, "Lu": 0.0, "Ce": 0.01}, "lowest_empty_state_shares": {"O": 0.04, "Si": 0.0, "Hf": 0.0, "Lu": 0.0, "Ce": 0.96}, "threshold_shift_V": -0.935, "largest_force_left_eV_per_angstrom": 0.217, "dopants": {"Ce": {"effective_coordination_number": 5.21, "oxygen_bond_angstrom": 2.253, "share_of_its_oxygens_on_Si": 0.63, "share_of_its_oxygens_on_Hf": 0.37}, "Lu": {"effective_coordination_number": 5.33, "oxygen_bond_angstrom": 2.235, "share_of_its_oxygens_on_Si": 0.5, "share_of_its_oxygens_on_Hf": 0.58}}, "Si_O_Si_bridges": 37, "oxygens_on_one_Si": 22, "O_O_bonds": 0}, "structure_from_the_learned_potentials": {"cell_angstrom": [10.5, 10.5, 30.0], "elements": "O Si Si Si O O O Si O O O Si Si O Si O Si Si Si O Si O O Si O O O Si Si O O O O O Si O O Si O O Si O O O O Si O O Si O O O O Si O Si O O O Si Si O O Si O O O O O O O O Hf O O Hf O O O O Hf O O Hf Hf O Hf O O O Hf O Hf O O O O O Hf O Hf O O O Hf O O Hf O O Hf Hf O O Hf O O O O Hf Hf O O O O Hf O Hf O O Hf O O O Hf O O O Hf O Hf O O Hf O O Lu O O O O O O Ce Ce Ce Lu O Ce Ce O O O O O O Ce", "tags": "11100011111001000110111001011001110001011000001100101011000001110010000121212211121221122211111221212111221211112122221122111122221211222222112111111111111111111111111", "positions_angstrom": [[9.731, 0.884, 10.237], [4.498, 4.093, 11.753], [6.429, 7.328, 9.487], [1.159, 3.825, 6.268], [6.919, 7.622, 6.284], [6.469, 1.469, 6.505], [10.264, 4.227, 10.312], [10.156, 3.822, 11.917], [5.589, 9.6, 14.446], [5.657, 7.22, 15.309], [3.849, 8.782, 16.419], [8.874, 3.632, 6.593], [10.361, 4.846, 8.768], [4.398, 10.233, 11.687], [3.841, 4.795, 6.072], [1.033, 4.197, 7.854], [7.846, 0.888, 7.182], [8.139, 0.658, 10.294], [4.096, 9.311, 10.36], [4.77, 3.497, 5.673], [7.232, 2.635, 12.206], [7.739, 9.948, 11.283], [1.074, 4.773, 17.034], [8.081, 8.376, 7.167], [1.217, 0.791, 8.504], [3.807, 2.957, 12.655], [1.856, 8.238, 7.685], [5.393, 8.75, 15.848], [0.472, 0.016, 9.691], [8.982, 2.022, 6.887], [10.392, 9.069, 9.137], [4.473, 5.646, 12.249], [3.044, 8.218, 10.965], [10.006, 10.403, 12.9], [2.26, 1.358, 7.402], [3.602, 4.779, 7.671], [3.718, 9.927, 8.895], [1.09, 3.144, 17.398], [2.317, 4.683, 5.479], [7.428, 2.002, 10.765], [0.778, 0.818, 12.393], [7.567, 8.204, 8.727], [1.594, 2.268, 6.253], [10.159, 4.002, 5.642], [4.715, 6.122, 5.75], [6.066, 3.047, 6.556], [7.05, 6.304, 10.556], [5.444, 8.404, 10.192], [0.318, 7.854, 8.161], [0.245, 6.421, 8.934], [8.932, 7.157, 13.385], [8.157, 9.908, 6.626], [1.402, 0.114, 11.027], [4.162, 3.597, 8.613], [8.574, 3.593, 12.416], [5.462, 5.637, 15.676], [7.372, 3.883, 6.031], [3.384, 2.216, 8.214], [7.768, 0.681, 8.768], [3.17, 9.232, 7.519], [5.41, 7.195, 6.76], [4.08, 3.942, 10.182], [6.126, 3.801, 11.913], [9.91, 6.023, 14.11], [5.585, 6.609, 8.275], [2.811, 0.039, 6.625], [0.464, 2.433, 12.223], [9.612, 7.793, 7.04], [8.996, 4.578, 7.916], [4.389, 8.449, 6.828], [5.712, 3.369, 8.128], [6.801, 1.515, 13.282], [4.214, 0.08, 24.092], [9.876, 7.198, 18.846], [5.686, 0.082, 22.707], [3.205, 0.164, 20.358], [2.921, 8.838, 24.464], [8.206, 7.08, 22.513], [2.61, 8.034, 14.152], [7.059, 8.825, 20.845], [9.038, 0.713, 16.907], [8.209, 3.581, 22.514], [9.712, 10.308, 18.525], [4.214, 3.581, 24.095], [6.798, 5.334, 22.999], [9.109, 10.028, 15.329], [0.391, 5.44, 19.112], [5.681, 7.082, 22.705], [0.115, 1.831, 24.515], [0.114, 8.832, 24.518], [2.881, 0.112, 17.003], [7.491, 1.96, 16.859], [8.414, 3.64, 20.36], [7.024, 1.807, 20.858], [1.778, 5.413, 20.783], [2.96, 0.082, 22.506], [5.362, 8.83, 24.52], [1.322, 9.393, 16.464], [9.466, 3.581, 24.095], [1.802, 8.731, 20.823], [1.547, 5.336, 22.993], [1.905, 1.73, 20.975], [9.033, 5.07, 15.059], [3.842, 5.542, 15.902], [1.551, 1.833, 22.992], [0.43, 7.084, 22.702], [6.244, 5.164, 17.034], [6.801, 1.831, 23.0], [4.193, 2.064, 19.991], [9.491, 1.983, 20.27], [5.891, 8.828, 19.073], [8.495, 7.176, 20.442], [5.686, 3.582, 22.708], [7.015, 5.432, 20.844], [1.55, 8.834, 22.99], [0.435, 0.083, 22.701], [0.112, 5.333, 24.518], [5.359, 5.332, 24.521], [1.962, 10.345, 18.849], [2.808, 3.487, 20.431], [9.464, 7.082, 24.095], [8.212, 0.075, 22.514], [4.636, 7.16, 18.772], [9.602, 5.371, 20.736], [1.31, 3.472, 19.038], [8.545, 0.257, 20.428], [2.958, 3.584, 22.511], [9.468, 0.079, 24.094], [8.172, 5.334, 24.468], [8.175, 1.834, 24.47], [0.521, 8.873, 19.188], [2.918, 5.337, 24.464], [6.365, 9.104, 17.048], [6.81, 3.658, 18.978], [6.799, 8.832, 22.998], [2.954, 7.091, 22.509], [0.433, 3.584, 22.702], [2.922, 1.834, 24.463], [4.211, 7.083, 24.093], [5.362, 1.831, 24.521], [3.206, 7.106, 20.29], [4.324, 8.903, 20.524], [8.172, 8.831, 24.471], [5.917, 5.548, 19.089], [7.161, 7.16, 18.923], [6.397, 7.848, 12.752], [8.237, 4.024, 16.69], [0.077, 5.082, 12.882], [6.177, 4.852, 14.474], [2.216, 2.058, 17.049], [0.471, 6.956, 14.938], [9.64, 8.952, 20.685], [7.203, 0.064, 18.912], [7.099, 5.894, 12.69], [2.302, 6.931, 16.258], [5.934, 1.744, 18.639], [0.634, 9.221, 14.466], [4.187, 5.051, 20.058], [7.786, 9.627, 13.352], [4.27, 1.047, 13.579], [1.867, 0.481, 13.577], [1.88, 7.122, 18.68], [4.472, 0.003, 18.506], [4.076, 0.994, 15.574], [10.167, 2.434, 16.862], [9.205, 4.402, 18.513], [4.113, 7.81, 12.763]]}, "structure_after_r2SCAN": {"cell_angstrom": [10.5, 10.5, 30.0], "elements": "O Si Si Si O O O Si O O O Si Si O Si O Si Si Si O Si O O Si O O O Si Si O O O O O Si O O Si O O Si O O O O Si O O Si O O O O Si O Si O O O Si Si O O Si O O O O O O O O Hf O O Hf O O O O Hf O O Hf Hf O Hf O O O Hf O Hf O O O O O Hf O Hf O O O Hf O O Hf O O Hf Hf O O Hf O O O O Hf Hf O O O O Hf O Hf O O Hf O O O Hf O O O Hf O Hf O O Hf O O Lu O O O O O O Ce Ce Ce Lu O Ce Ce O O O O O O Ce", "tags": "11100011111001000110111001011001110001011000001100101011000001110010000121212211121221122211111221212111221211112122221122111122221211222222112111111111111111111111111", "positions_angstrom": [[9.749, 0.92, 10.221], [4.508, 4.18, 11.716], [6.42, 7.342, 9.473], [1.159, 3.825, 6.268], [6.919, 7.622, 6.284], [6.469, 1.469, 6.505], [10.261, 4.234, 10.304], [10.162, 3.875, 11.902], [5.313, 9.643, 14.195], [5.016, 7.291, 15.136], [3.63, 9.057, 16.254], [8.874, 3.632, 6.593], [10.361, 4.846, 8.768], [4.409, 10.312, 11.614], [3.841, 4.795, 6.072], [1.033, 4.197, 7.854], [7.846, 0.888, 7.182], [8.163, 0.712, 10.273], [4.108, 9.347, 10.342], [4.77, 3.497, 5.673], [7.236, 2.69, 12.155], [7.728, 10.002, 11.239], [0.949, 4.993, 16.632], [8.081, 8.376, 7.167], [1.217, 0.791, 8.504], [3.763, 3.098, 12.634], [1.856, 8.238, 7.685], [5.114, 8.881, 15.627], [0.476, 0.02, 9.689], [8.982, 2.022, 6.887], [10.392, 9.069, 9.137], [4.456, 5.737, 12.152], [3.022, 8.285, 10.936], [9.982, 10.513, 12.872], [2.26, 1.358, 7.402], [3.602, 4.779, 7.671], [3.718, 9.927, 8.895], [0.911, 3.378, 17.038], [2.317, 4.683, 5.479], [7.471, 2.076, 10.718], [0.779, 0.884, 12.387], [7.567, 8.204, 8.727], [1.594, 2.268, 6.253], [10.159, 4.002, 5.642], [4.715, 6.122, 5.75], [6.066, 3.047, 6.556], [7.045, 6.317, 10.541], [5.438, 8.395, 10.228], [0.318, 7.854, 8.161], [0.245, 6.421, 8.934], [9.115, 7.496, 13.193], [8.157, 9.908, 6.626], [1.402, 0.159, 11.032], [4.162, 3.597, 8.613], [8.582, 3.633, 12.404], [5.257, 5.694, 15.488], [7.372, 3.883, 6.031], [3.384, 2.216, 8.214], [7.768, 0.681, 8.768], [3.17, 9.232, 7.519], [5.41, 7.195, 6.76], [4.076, 3.968, 10.167], [6.13, 3.857, 11.88], [9.905, 6.249, 13.947], [5.585, 6.609, 8.275], [2.811, 0.039, 6.625], [0.485, 2.509, 12.244], [9.612, 7.793, 7.04], [8.996, 4.578, 7.916], [4.389, 8.449, 6.828], [5.712, 3.369, 8.128], [6.799, 1.561, 13.213], [4.161, 0.382, 23.723], [9.86, 7.491, 18.471], [5.634, 0.383, 22.338], [3.228, 0.502, 20.044], [2.869, 9.14, 24.095], [8.154, 7.382, 22.144], [2.484, 8.074, 14.03], [7.027, 9.212, 20.456], [8.781, 0.926, 16.714], [8.157, 3.882, 22.145], [9.783, 10.726, 18.25], [4.162, 3.883, 23.726], [6.746, 5.636, 22.63], [8.9, 10.145, 15.207], [0.332, 5.725, 18.776], [5.629, 7.384, 22.336], [0.062, 2.132, 24.146], [0.062, 9.134, 24.148], [2.715, 0.388, 16.721], [7.305, 2.278, 16.479], [8.357, 3.948, 20.017], [6.915, 2.025, 20.428], [1.713, 5.699, 20.422], [2.908, 0.384, 22.137], [5.309, 9.132, 24.151], [1.11, 9.598, 16.386], [9.414, 3.882, 23.726], [1.734, 8.962, 20.418], [1.495, 5.637, 22.624], [1.871, 2.033, 20.611], [8.761, 5.388, 14.693], [3.728, 5.292, 15.825], [1.499, 2.135, 22.623], [0.378, 7.386, 22.333], [6.213, 5.504, 16.773], [6.749, 2.133, 22.631], [4.125, 2.398, 19.601], [9.419, 2.298, 19.989], [5.835, 9.109, 18.739], [8.493, 7.503, 20.085], [5.634, 3.884, 22.339], [6.967, 5.696, 20.513], [1.498, 9.135, 22.621], [0.383, 0.384, 22.332], [0.06, 5.634, 24.148], [5.307, 5.634, 24.152], [1.974, 10.686, 18.573], [2.733, 3.794, 20.07], [9.411, 7.384, 23.726], [8.16, 0.377, 22.145], [4.597, 7.45, 18.439], [9.556, 5.687, 20.384], [1.258, 3.743, 18.647], [8.504, 0.543, 20.053], [2.906, 3.885, 22.142], [9.416, 0.381, 23.725], [8.12, 5.636, 24.099], [8.123, 2.135, 24.1], [0.507, 9.186, 18.746], [2.866, 5.639, 24.095], [6.25, 9.152, 16.679], [6.784, 3.953, 18.612], [6.747, 9.133, 22.629], [2.902, 7.393, 22.14], [0.381, 3.886, 22.333], [2.87, 2.136, 24.094], [4.158, 7.385, 23.724], [5.31, 2.133, 24.152], [3.149, 7.404, 19.951], [4.281, 9.186, 20.192], [8.12, 9.133, 24.102], [5.871, 5.838, 18.805], [7.122, 7.447, 18.629], [6.465, 7.834, 12.866], [8.135, 4.276, 16.42], [0.058, 5.202, 12.803], [6.058, 5.003, 14.298], [1.994, 2.281, 16.598], [0.407, 7.045, 14.935], [9.602, 9.252, 20.275], [7.304, 0.364, 18.339], [7.224, 5.925, 12.641], [2.366, 6.946, 16.059], [5.857, 2.05, 18.253], [0.509, 9.249, 14.393], [4.127, 5.347, 19.721], [7.729, 9.672, 13.288], [4.242, 1.166, 13.478], [1.871, 0.532, 13.574], [1.872, 7.316, 18.281], [4.492, 0.292, 18.212], [4.17, 1.218, 15.502], [9.947, 2.693, 16.58], [9.166, 4.687, 18.189], [4.098, 7.844, 12.698]]}, "run_times": ["melt and quench of 2 cells with the learned potential PET-MAD, 64 runs (167 atoms): 2,022 to 11,481 s each on 4 vCPUs (AMD EPYC, Intel Xeon).", "r²SCAN relaxation, 128 runs (167 atoms): 419 to 11,751 s each on 16 vCPUs (AMD EPYC, Intel Xeon).", "HSE06 single point, 4 runs (167 atoms): 603 to 1,278 s each on 16 vCPUs (AMD EPYC, Intel Xeon)."]}